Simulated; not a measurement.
{"formula": "Ba2CoSi2O7", "space_group": "P-42_1m", "property": "band gap and magnetic moments under pressure", "method": {"name": "r²SCAN+U (U = 2.3 eV on Co), from cells of slightly less and more volume with the shape and atoms relaxed, at 0 K", "program": "dft", "known_error": "In our tests of r²SCAN on nine mostly stiff crystals without moments, the gap's dE/d ln V was on average 1.0 eV from the measured one and its dE/dP 7 meV per GPa, though a soft crystal's error per GPa can be many times that, and those tests say nothing of a magnet's slopes."}, "notes": ["The remaining notes are on the crystal's structure and ground state.", "In our tests on oxides, the gap in r²SCAN with a U missed measured ones by 0.5 eV on average, and was about as often too wide as too narrow.", "r²SCAN+U can choose the wrong magnetic order, or give one to a crystal that really has none."], "caution": "Some of these results are doubtful; see the notes after them.", "structure": {"cell": {"a": 8.239, "c": 5.415}, "sites": [["Ba", "4e", 0.1653, 0.6653, 0.4907], ["Co", "2a", 0, 0, 0], ["Si", "4e", 0.3636, 0.8636, 0.0419], ["O", "2c", 0, 0.5, 0.8632], ["O", "4e", 0.3602, 0.8602, 0.7459], ["O", "8f", 0.078, 0.1962, 0.8222]], "relaxed_in": "r²SCAN+U (U = 2.3 eV on Co)", "starting_structure": "a measured one from the Crystallography Open Database"}, "values": {"gap_slope_with_pressure_meV_per_GPa": 24.3, "gap_slope_with_log_volume_eV": -2.25, "least_direct_gap_slope_with_log_volume_eV": null, "log_moment_slope_with_log_volume": 0.02, "hydrostatic_bulk_modulus_GPa": 92.6}, "ground_state": {"method": "r²SCAN+U", "program": "dft", "energy_above_hull_meV_per_atom": 0, "band_gap_eV": 3.85, "magnetic_order": "antiferromagnetic"}, "notes_on_the_results": {"notes": ["With 2% less and more volume (steps of 0.02 in ln V), and the shape and atoms relaxed, in the same magnetic order, the pressure changes by +1.93 and −1.77 GPa, which is a bulk modulus of 92.6 GPa. Each 1% of volume changes a by 0.30% and c by 0.39%.", "The r²SCAN+U gap changes by +44 meV when squeezed and by −46 meV when stretched, so dE/d ln V is −2.25 eV and dE/dP is 24.3 meV per GPa.", "The least direct gap changes by +26 meV when squeezed and by −42 meV when stretched. Those make no single slope. The squeezed side alone gives a dE/d ln V of −1.30 eV and the stretched side −2.12, and neither counts as a result.", "The integral of the spin density's size, which is 0.25 μB per atom, changes by −0.05% when squeezed and by +0.05% when stretched, so d ln m/d ln V is 0.02."]}, "run_times": {"this_property": ["r²SCAN+U relaxation in a fixed cell, 5 runs (24 atoms, 175 k-points, spin-polarised): from 33 s (1 step) to 90 s (5 steps) on 16 vCPUs (AMD EPYC), summing to 5.3 min.", "r²SCAN+U single point with band energies, 3 runs (24 atoms, 175 k-points, spin-polarised): from 35 s (bands at 19 k-points) to 39 s (bands at 35 k-points) on 16 vCPUs (AMD EPYC), summing to 1.9 min.", "Together these used 1.9 vCPU-hours."]}}